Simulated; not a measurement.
{"material": "amorphous Al₀.₆Sc₀.₄O₁.₂₉N₀.₁₄ on GaN", "family": "amorphous insulators on GaN and silicon carbide", "design": {"channel": "GaN", "host": "Al", "guest": "Sc", "share": 0.4, "nitrogen": 0.1}, "what": "one periodic stack of amorphous Al₀.₆Sc₀.₄O₁.₂₉N₀.₁₄ and GaN(0001), with two interfaces", "formula": "Al30Ga120Sc20H18N128O72", "method": "Quenched from the melt with the learned potential PET-MAD, and partly relaxed in r²SCAN with the channel's inner planes held. The barriers use this stack's line-up, HSE06 edges for the channel, and dielectric-dependent PBE0 edges for the vibrating glass. The channel is two mirrored halves, whose backs are capped with hydrogen and face each other across a gap.", "check_against_measurements": {"summary": "Barriers for holes were compared with 18 photoemission values from three groups, mostly of simple oxides on GaN. A change of insulator within one group's values was 0.63 eV off, against 1.03 eV for predicting no change, but among the metal oxides alone it was hardly better than predicting no change. Barriers for electrons failed the same check (1.6 eV off, no better than no change), and oxynitrides, the interface's own dipole and the other properties are unchecked.", "properties": {"barrier for holes": {"bar": "missed, with an error in a change of 0.63 eV, where 0.5 was allowed and predicting no change gives 1.03", "least_change_taken_as_resolved": "0.65 eV"}}, "failed": {"barrier for electrons": "an error in a change of 1.63 eV, against a bar of 0.50 and 1.60 for predicting no change"}}, "known_limit": "Against 12 measured cases on GaN and SiC, ten of this method's conduction edges were within about 0.8 eV, as often high as low. MgO's was about 3 eV too low, and that of an oxide of Al and Ti 1.5 eV too high. So a change in the barrier for electrons between insulators was no better than predicting none.", "caveats": ["By our own rule, a cell is partly crystallised if its cations' strongest Bragg peak is over half a perfect crystal's. Glassy ones have 0.15 to 0.4 of it, and some lie between.", "The hybrid's gaps of these glasses can miss those of real films by about 2 eV either way. Silica's is 9.9 eV against a measured 8.9 (Afanas'ev and Stesmans, 2000), and MgO's barriers on GaN are 2.3 eV for holes and 0.1 for electrons, against a measured 1.2 and 2.8 (Supardan and colleagues, 2019)."], "against_photoemission": "This very pair wasn't compared. In the check's Al₂O₃ on GaN, the insulator's conduction edge over the channel's valence edge is 0.13 eV above the median of 3 series of measurements (whose values span 0.8 eV), and the barrier for holes is within 0.1 eV of the median of 2 series of measurements (whose values span 0.8 eV). In the check's Al₀.₆₄Ti₀.₃₆O₁.₆₈ on GaN, the insulator's conduction edge over the channel's valence edge is 1.55 eV above one group's measured value, and the barrier for holes is 0.66 eV above one group's measured value. Nitrogen moves the valence edge, and this design may miss by another amount.", "quench_ps": 13.8, "partly_crystallised": false, "strongest_bragg_peak_of_the_cations": 0.234, "barriers_ev": {"electrons": 1.828, "holes": 0.944}, "r2scan_gap_at_one_k_point_ev": 1.798, "largest_force_left_ev_angstrom": 0.103, "structure_from_learned_potential": {"lattice_angstrom": [[9.567, 5.524, 0.0], [-9.567, 5.524, 0.0], [0.0, 0.0, 45.831]], "sites_fractional": [["Ga", 0.0008, 0.4991, 0.613], ["Ga", 0.1636, 0.8341, 0.6142], ["Ga", 0.0073, 0.0072, 0.6111], ["Ga", 0.1704, 0.3405, 0.612], ["Ga", 0.3469, 0.672, 0.6136], ["Ga", 0.3391, 0.167, 0.6097], ["Ga", 0.5023, 0.4958, 0.6117], ["Ga", 0.6715, 0.8374, 0.6126], ["Ga", 0.5058, 0.9998, 0.6128], ["Ga", 0.6671, 0.3285, 0.6106], ["Ga", 0.8335, 0.6662, 0.6112], ["Ga", 0.8385, 0.1716, 0.6115], ["N", 0.172, 0.6693, 0.6015], ["N", 0.3343, 0.9952, 0.5989], ["N", 0.1742, 0.1745, 0.598], ["N", 0.3385, 0.5024, 0.5979], ["N", 0.5055, 0.8362, 0.5975], ["N", 0.5041, 0.3326, 0.5968], ["N", 0.6666, 0.6666, 0.5989], ["N", 0.8398, 0.0045, 0.5979], ["N", 0.6698, 0.1653, 0.5974], ["N", 0.8342, 0.4988, 0.598], ["N", 0.0006, 0.8353, 0.598], ["N", 0.0044, 0.3367, 0.5974], ["Ga", 0.1678, 0.6672, 0.5569], ["Ga", 0.3335, 0.9983, 0.5559], ["Ga", 0.1675, 0.1682, 0.5553], ["Ga", 0.334, 0.5005, 0.5556], ["Ga", 0.5006, 0.8336, 0.5556], ["Ga", 0.5008, 0.3337, 0.5547], ["Ga", 0.6664, 0.6669, 0.5558], ["Ga", 0.8339, 0.0006, 0.5555], ["Ga", 0.6668, 0.1659, 0.5552], ["Ga", 0.8336, 0.4995, 0.5555], ["Ga", 0.0003, 0.8336, 0.5555], ["Ga", 0.0005, 0.3337, 0.5553], ["N", 0.0, 0.5, 0.5416], ["N", 0.1667, 0.8333, 0.5416], ["N", 0.0, 0.0, 0.5416], ["N", 0.1667, 0.3333, 0.5416], ["N", 0.3333, 0.6667, 0.5416], ["N", 0.3333, 0.1667, 0.5416], ["N", 0.5, 0.5, 0.5416], ["N", 0.6667, 0.8333, 0.5416], ["N", 0.5, 0.0, 0.5416], ["N", 0.6667, 0.3333, 0.5416], ["N", 0.8333, 0.6667, 0.5416], ["N", 0.8333, 0.1667, 0.5416], ["Ga", 0.0, 0.5, 0.4989], ["Ga", 0.1667, 0.8333, 0.4989], ["Ga", 0.0, 0.0, 0.4989], ["Ga", 0.1667, 0.3333, 0.4989], ["Ga", 0.3333, 0.6667, 0.4989], ["Ga", 0.3333, 0.1667, 0.4989], ["Ga", 0.5, 0.5, 0.4989], ["Ga", 0.6667, 0.8333, 0.4989], ["Ga", 0.5, 0.0, 0.4989], ["Ga", 0.6667, 0.3333, 0.4989], ["Ga", 0.8333, 0.6667, 0.4989], ["Ga", 0.8333, 0.1667, 0.4989], ["N", 0.1667, 0.6667, 0.4849], ["N", 0.3333, 1.0, 0.4849], ["N", 0.1667, 0.1667, 0.4849], ["N", 0.3333, 0.5, 0.4849], ["N", 0.5, 0.8333, 0.4849], ["N", 0.5, 0.3333, 0.4849], ["N", 0.6667, 0.6667, 0.4849], ["N", 0.8333, 1.0, 0.4849], ["N", 0.6667, 0.1667, 0.4849], ["N", 0.8333, 0.5, 0.4849], ["N", 0.0, 0.8333, 0.4849], ["N", 1.0, 0.3333, 0.4849], ["Ga", 0.1667, 0.6667, 0.4422], ["Ga", 0.3333, 1.0, 0.4422], ["Ga", 0.1667, 0.1667, 0.4422], ["Ga", 0.3333, 0.5, 0.4422], ["Ga", 0.5, 0.8333, 0.4422], ["Ga", 0.5, 0.3333, 0.4422], ["Ga", 0.6667, 0.6667, 0.4422], ["Ga", 0.8333, 1.0, 0.4422], ["Ga", 0.6667, 0.1667, 0.4422], ["Ga", 0.8333, 0.5, 0.4422], ["Ga", 0.0, 0.8333, 0.4422], ["Ga", 1.0, 0.3333, 0.4422], ["N", 0.0, 0.5, 0.4282], ["N", 0.1667, 0.8333, 0.4282], ["N", 0.0, 0.0, 0.4282], ["N", 0.1667, 0.3333, 0.4282], ["N", 0.3333, 0.6667, 0.4282], ["N", 0.3333, 0.1667, 0.4282], ["N", 0.5, 0.5, 0.4282], ["N", 0.6667, 0.8333, 0.4282], ["N", 0.5, 0.0, 0.4282], ["N", 0.6667, 0.3333, 0.4282], ["N", 0.8333, 0.6667, 0.4282], ["N", 0.8333, 0.1667, 0.4282], ["Ga", 0.0, 0.5, 0.3855], ["Ga", 0.1667, 0.8333, 0.3855], ["Ga", 0.0, 0.0, 0.3855], ["Ga", 0.1667, 0.3333, 0.3855], ["Ga", 0.3333, 0.6667, 0.3855], ["Ga", 0.3333, 0.1667, 0.3855], ["Ga", 0.5, 0.5, 0.3855], ["Ga", 0.6667, 0.8333, 0.3855], ["Ga", 0.5, 0.0, 0.3855], ["Ga", 0.6667, 0.3333, 0.3855], ["Ga", 0.8333, 0.6667, 0.3855], ["Ga", 0.8333, 0.1667, 0.3855], ["N", 0.1667, 0.6667, 0.3716], ["N", 0.3333, 1.0, 0.3716], ["N", 0.1667, 0.1667, 0.3716], ["N", 0.3333, 0.5, 0.3716], ["N", 0.5, 0.8333, 0.3716], ["N", 0.5, 0.3333, 0.3716], ["N", 0.6667, 0.6667, 0.3716], ["N", 0.8333, 1.0, 0.3716], ["N", 0.6667, 0.1667, 0.3716], ["N", 0.8333, 0.5, 0.3716], ["N", 0.0, 0.8333, 0.3716], ["N", 1.0, 0.3333, 0.3716], ["H", 0.3333, 1.0, 0.3493], ["H", 0.1667, 0.1667, 0.3493], ["H", 0.3333, 0.5, 0.3493], ["H", 0.5, 0.8333, 0.3493], ["H", 0.6667, 0.6667, 0.3493], ["H", 0.6667, 0.1667, 0.3493], ["H", 0.8333, 0.5, 0.3493], ["H", 0.0, 0.8333, 0.3493], ["H", 1.0, 0.3333, 0.3493], ["Ga", 0.0035, 0.5021, 0.0], ["Ga", 0.1712, 0.837, 0.0018], ["Ga", 0.0084, 0.9986, 0.996], ["Ga", 0.1682, 0.3336, 0.9979], ["Ga", 0.3368, 0.6644, 0.0034], ["Ga", 0.3352, 0.1668, 0.0003], ["Ga", 0.5015, 0.4992, 0.0007], ["Ga", 0.6703, 0.8305, 0.9993], ["Ga", 0.5008, 0.9971, 0.0016], ["Ga", 0.6675, 0.3323, 0.0018], ["Ga", 0.8354, 0.6668, 0.0024], ["Ga", 0.8389, 0.1718, 0.9975], ["N", 0.1696, 0.6668, 0.0149], ["N", 0.3384, 0.0039, 0.015], ["N", 0.1674, 0.1666, 0.0126], ["N", 0.3344, 0.496, 0.0143], ["N", 0.5063, 0.8338, 0.0149], ["N", 0.4997, 0.3335, 0.0145], ["N", 0.6669, 0.6639, 0.0148], ["N", 0.8395, 0.002, 0.0103], ["N", 0.6699, 0.1643, 0.0136], ["N", 0.8353, 0.498, 0.0144], ["N", 0.0032, 0.8359, 0.015], ["N", 0.0021, 0.3348, 0.0134], ["Ga", 0.1664, 0.6664, 0.0572], ["Ga", 0.3341, 0.0008, 0.0573], ["Ga", 0.166, 0.1663, 0.0557], ["Ga", 0.333, 0.4984, 0.0569], ["Ga", 0.5016, 0.8338, 0.0572], ["Ga", 0.4994, 0.3333, 0.057], ["Ga", 0.6664, 0.6663, 0.0571], ["Ga", 0.835, 0.0007, 0.0551], ["Ga", 0.6677, 0.1661, 0.0565], ["Ga", 0.8341, 0.4998, 0.057], ["Ga", 0.0007, 0.8348, 0.0569], ["Ga", 0.0003, 0.3334, 0.0561], ["N", 0.0, 0.5, 0.0706], ["N", 0.1667, 0.8333, 0.0706], ["N", 0.0, 0.0, 0.0706], ["N", 0.1667, 0.3333, 0.0706], ["N", 0.3333, 0.6667, 0.0706], ["N", 0.3333, 0.1667, 0.0706], ["N", 0.5, 0.5, 0.0706], ["N", 0.6667, 0.8333, 0.0706], ["N", 0.5, 0.0, 0.0706], ["N", 0.6667, 0.3333, 0.0706], ["N", 0.8333, 0.6667, 0.0706], ["N", 0.8333, 0.1667, 0.0706], ["Ga", 0.0, 0.5, 0.1133], ["Ga", 0.1667, 0.8333, 0.1133], ["Ga", 0.0, 0.0, 0.1133], ["Ga", 0.1667, 0.3333, 0.1133], ["Ga", 0.3333, 0.6667, 0.1133], ["Ga", 0.3333, 0.1667, 0.1133], ["Ga", 0.5, 0.5, 0.1133], ["Ga", 0.6667, 0.8333, 0.1133], ["Ga", 0.5, 0.0, 0.1133], ["Ga", 0.6667, 0.3333, 0.1133], ["Ga", 0.8333, 0.6667, 0.1133], ["Ga", 0.8333, 0.1667, 0.1133], ["N", 0.1667, 0.6667, 0.1273], ["N", 0.3333, 1.0, 0.1273], ["N", 0.1667, 0.1667, 0.1273], ["N", 0.3333, 0.5, 0.1273], ["N", 0.5, 0.8333, 0.1273], ["N", 0.5, 0.3333, 0.1273], ["N", 0.6667, 0.6667, 0.1273], ["N", 0.8333, 1.0, 0.1273], ["N", 0.6667, 0.1667, 0.1273], ["N", 0.8333, 0.5, 0.1273], ["N", 0.0, 0.8333, 0.1273], ["N", 1.0, 0.3333, 0.1273], ["Ga", 0.1667, 0.6667, 0.17], ["Ga", 0.3333, 1.0, 0.17], ["Ga", 0.1667, 0.1667, 0.17], ["Ga", 0.3333, 0.5, 0.17], ["Ga", 0.5, 0.8333, 0.17], ["Ga", 0.5, 0.3333, 0.17], ["Ga", 0.6667, 0.6667, 0.17], ["Ga", 0.8333, 1.0, 0.17], ["Ga", 0.6667, 0.1667, 0.17], ["Ga", 0.8333, 0.5, 0.17], ["Ga", 0.0, 0.8333, 0.17], ["Ga", 1.0, 0.3333, 0.17], ["N", 0.0, 0.5, 0.184], ["N", 0.1667, 0.8333, 0.184], ["N", 0.0, 0.0, 0.184], ["N", 0.1667, 0.3333, 0.184], ["N", 0.3333, 0.6667, 0.184], ["N", 0.3333, 0.1667, 0.184], ["N", 0.5, 0.5, 0.184], ["N", 0.6667, 0.8333, 0.184], ["N", 0.5, 0.0, 0.184], ["N", 0.6667, 0.3333, 0.184], ["N", 0.8333, 0.6667, 0.184], ["N", 0.8333, 0.1667, 0.184], ["Ga", 0.0, 0.5, 0.2267], ["Ga", 0.1667, 0.8333, 0.2267], ["Ga", 0.0, 0.0, 0.2267], ["Ga", 0.1667, 0.3333, 0.2267], ["Ga", 0.3333, 0.6667, 0.2267], ["Ga", 0.3333, 0.1667, 0.2267], ["Ga", 0.5, 0.5, 0.2267], ["Ga", 0.6667, 0.8333, 0.2267], ["Ga", 0.5, 0.0, 0.2267], ["Ga", 0.6667, 0.3333, 0.2267], ["Ga", 0.8333, 0.6667, 0.2267], ["Ga", 0.8333, 0.1667, 0.2267], ["N", 0.1667, 0.6667, 0.2406], ["N", 0.3333, 1.0, 0.2406], ["N", 0.1667, 0.1667, 0.2406], ["N", 0.3333, 0.5, 0.2406], ["N", 0.5, 0.8333, 0.2406], ["N", 0.5, 0.3333, 0.2406], ["N", 0.6667, 0.6667, 0.2406], ["N", 0.8333, 1.0, 0.2406], ["N", 0.6667, 0.1667, 0.2406], ["N", 0.8333, 0.5, 0.2406], ["N", 0.0, 0.8333, 0.2406], ["N", 1.0, 0.3333, 0.2406], ["H", 0.3333, 1.0, 0.2629], ["H", 0.1667, 0.1667, 0.2629], ["H", 0.3333, 0.5, 0.2629], ["H", 0.5, 0.8333, 0.2629], ["H", 0.6667, 0.6667, 0.2629], ["H", 0.6667, 0.1667, 0.2629], ["H", 0.8333, 0.5, 0.2629], ["H", 0.0, 0.8333, 0.2629], ["H", 1.0, 0.3333, 0.2629], ["Sc", 0.4495, 0.0302, 0.8799], ["Sc", 0.866, 0.03, 0.6746], ["O", 0.0634, 0.0735, 0.863], ["O", 0.7859, 0.3049, 0.698], ["O", 0.0552, 0.8059, 0.7993], ["O", 0.6594, 0.603, 0.7359], ["Al", 0.6699, 0.1547, 0.6737], ["O", 0.8781, 0.8573, 0.6931], ["O", 0.3203, 0.5724, 0.866], ["O", 0.6145, 0.4942, 0.8526], ["Al", 0.71, 0.6732, 0.8649], ["N", 0.2446, 0.9928, 0.9018], ["O", 0.181, 0.7641, 0.7431], ["O", 0.8368, 0.6501, 0.6511], ["O", 0.4446, 0.8522, 0.8652], ["O", 0.0118, 0.5278, 0.9585], ["O", 0.4143, 0.6766, 0.6514], ["Sc", 0.8402, 0.8121, 0.9329], ["O", 0.8361, 0.2111, 0.9569], ["Al", 0.8724, 0.9893, 0.7708], ["O", 0.2531, 0.7473, 0.9145], ["O", 0.8279, 0.9752, 0.9148], ["O", 0.1787, 0.3957, 0.652], ["Sc", 0.3576, 0.9609, 0.7132], ["Al", 0.3344, 0.8145, 0.9489], ["O", 0.8706, 0.2855, 0.8215], ["N", 0.8791, 0.772, 0.8474], ["Al", 0.1393, 0.798, 0.8948], ["O", 0.3552, 0.6499, 0.7534], ["Al", 0.0117, 0.6843, 0.9489], ["O", 0.8025, 0.0143, 0.8577], ["Al", 0.5189, 0.3385, 0.8752], ["O", 0.3684, 0.5239, 0.7029], ["O", 0.1432, 0.7034, 0.8637], ["Al", 0.4797, 0.2958, 0.6712], ["Sc", 0.1628, 0.1744, 0.7235], ["O", 0.6002, 0.7764, 0.7083], ["O", 0.7308, 0.5749, 0.7976], ["O", 0.0451, 0.4162, 0.7658], ["O", 0.664, 0.7836, 0.9601], ["Al", 0.3279, 0.7846, 0.7655], ["O", 0.6113, 0.7494, 0.8513], ["Sc", 0.2076, 0.8194, 0.8275], ["O", 0.6182, 0.4076, 0.6979], ["O", 0.4882, 0.9767, 0.9602], ["O", 0.7139, 0.9932, 0.777], ["Al", 0.0213, 0.3615, 0.673], ["O", 0.2286, 0.0754, 0.7616], ["Al", 0.7501, 0.7762, 0.7206], ["Al", 0.4777, 0.1525, 0.8247], ["Al", 0.3724, 0.2375, 0.7709], ["O", 0.5134, 0.2953, 0.7474], ["O", 0.0403, 0.0425, 0.6513], ["Al", 0.2342, 0.0934, 0.8686], ["O", 0.86, 0.6775, 0.9631], ["O", 0.4653, 0.2897, 0.8052], ["Sc", 0.4335, 0.6858, 0.8317], ["N", 0.8701, 0.832, 0.7552], ["Al", 0.5015, 0.6552, 0.9454], ["O", 0.6257, 0.3068, 0.9628], ["Al", 0.8997, 0.676, 0.8185], ["Al", 0.0351, 0.5998, 0.727], ["Al", 0.4217, 0.688, 0.7175], ["Al", 0.6153, 0.0753, 0.7687], ["Sc", 0.7653, 0.0857, 0.8193], ["O", 0.1504, 0.3435, 0.9587], ["O", 0.0197, 0.2199, 0.6963], ["Al", 0.494, 0.3309, 0.9455], ["O", 0.6113, 0.0483, 0.9039], ["Sc", 0.6453, 0.152, 0.9403], ["O", 0.337, 0.1708, 0.9583], ["Al", 0.5616, 0.8689, 0.675], ["Sc", 0.4751, 0.4336, 0.7234], ["Sc", 0.0158, 0.4466, 0.8461], ["Sc", 0.2199, 0.3668, 0.8619], ["Al", 0.9621, 0.7755, 0.6752], ["O", 0.4754, 0.7207, 0.9127], ["N", 0.1864, 0.8393, 0.9608], ["O", 0.4471, 0.9574, 0.7536], ["O", 0.1773, 0.9978, 0.7047], ["Sc", 0.8782, 0.4049, 0.7846], ["O", 0.703, 0.7056, 0.9019], ["O", 0.6392, 0.2991, 0.6511], ["O", 0.3978, 0.8159, 0.6987], ["N", 0.3109, 0.0189, 0.8412], ["Sc", 0.926, 0.2717, 0.7312], ["O", 0.4653, 0.4417, 0.6513], ["Al", 0.3541, 0.5044, 0.6651], ["O", 0.3652, 0.6802, 0.9632], ["O", 0.1612, 0.4259, 0.8227], ["Sc", 0.6458, 0.8748, 0.8898], ["O", 0.917, 0.0224, 0.8079], ["O", 0.4895, 0.4883, 0.9577], ["O", 0.3216, 0.7569, 0.8034], ["O", 0.9474, 0.5471, 0.8207], ["O", 0.0365, 0.9828, 0.9556], ["O", 0.9842, 0.7323, 0.9142], ["O", 0.9854, 0.1311, 0.7485], ["O", 0.1282, 0.8583, 0.6546], ["Sc", 0.0814, 0.8772, 0.759], ["Sc", 0.9446, 0.125, 0.8887], ["Al", 0.9195, 0.9489, 0.8412], ["O", 0.6983, 0.8735, 0.6515], ["Al", 0.6395, 0.2811, 0.7239], ["N", 0.739, 0.2489, 0.7543], ["O", 0.578, 0.0916, 0.8064], ["O", 0.9573, 0.6526, 0.7], ["O", 0.7016, 0.0315, 0.6941], ["O", 0.3378, 0.2721, 0.6978], ["Al", 0.3426, 0.7062, 0.8886], ["Al", 0.7881, 0.6372, 0.7615], ["Al", 0.5584, 0.4765, 0.8148], ["O", 0.4434, 0.5386, 0.8067], ["O", 0.5185, 0.1379, 0.6995], ["O", 0.0512, 0.4657, 0.7088], ["O", 0.3016, 0.3427, 0.7571], ["O", 0.345, 0.1493, 0.6502], ["N", 0.0385, 0.3411, 0.8888], ["N", 0.3367, 0.2836, 0.8704], ["Al", 0.2015, 0.0053, 0.9418], ["O", 0.8538, 0.1963, 0.652], ["O", 0.9058, 0.5728, 0.7555], ["Sc", 0.022, 0.3674, 0.9363], ["O", 0.5647, 0.2196, 0.8583], ["Al", 0.1848, 0.035, 0.6666], ["Sc", 0.2393, 0.4625, 0.7807], ["Sc", 0.8116, 0.4771, 0.6746], ["O", 0.5386, 0.0006, 0.6523], ["O", 0.5482, 0.3138, 0.9113], ["O", 0.973, 0.4734, 0.6527]]}, "structure_after_r2scan": {"lattice_angstrom": [[9.567, 5.524, 0.0], [-9.567, 5.524, 0.0], [0.0, 0.0, 45.831]], "sites_fractional": [["Ga", 0.9966, 0.4966, 0.6133], ["Ga", 0.1598, 0.8326, 0.6144], ["Ga", 0.0029, 0.005, 0.6112], ["Ga", 0.1664, 0.3386, 0.6121], ["Ga", 0.343, 0.6704, 0.6137], ["Ga", 0.3352, 0.165, 0.6098], ["Ga", 0.4983, 0.4939, 0.612], ["Ga", 0.6678, 0.8352, 0.6125], ["Ga", 0.5018, 0.9975, 0.6127], ["Ga", 0.6631, 0.3264, 0.6109], ["Ga", 0.8302, 0.6638, 0.6115], ["Ga", 0.8347, 0.1695, 0.6118], ["N", 0.1682, 0.6676, 0.6016], ["N", 0.3308, 0.9935, 0.5988], ["N", 0.1704, 0.1725, 0.5981], ["N", 0.335, 0.501, 0.598], ["N", 0.5021, 0.8341, 0.5974], ["N", 0.5005, 0.3309, 0.597], ["N", 0.6634, 0.6644, 0.599], ["N", 0.8363, 0.0029, 0.598], ["N", 0.6665, 0.1636, 0.5975], ["N", 0.8308, 0.4967, 0.5981], ["N", 0.9971, 0.8336, 0.5982], ["N", 0.0007, 0.3347, 0.5975], ["Ga", 0.1673, 0.6671, 0.5571], ["Ga", 0.3331, 0.9981, 0.556], ["Ga", 0.1671, 0.1681, 0.5554], ["Ga", 0.3336, 0.5004, 0.5557], ["Ga", 0.5002, 0.8335, 0.5556], ["Ga", 0.5005, 0.3336, 0.5549], ["Ga", 0.666, 0.6666, 0.556], ["Ga", 0.8336, 0.0006, 0.5557], ["Ga", 0.6666, 0.1659, 0.5554], ["Ga", 0.8331, 0.4993, 0.5557], ["Ga", 0.9999, 0.8334, 0.5557], ["Ga", 0.0001, 0.3335, 0.5555], ["N", 0.0, 0.5, 0.5416], ["N", 0.1667, 0.8333, 0.5416], ["N", 0.0, 0.0, 0.5416], ["N", 0.1667, 0.3333, 0.5416], ["N", 0.3333, 0.6667, 0.5416], ["N", 0.3333, 0.1667, 0.5416], ["N", 0.5, 0.5, 0.5416], ["N", 0.6667, 0.8333, 0.5416], ["N", 0.5, 0.0, 0.5416], ["N", 0.6667, 0.3333, 0.5416], ["N", 0.8333, 0.6667, 0.5416], ["N", 0.8333, 0.1667, 0.5416], ["Ga", 0.0, 0.5, 0.4989], ["Ga", 0.1667, 0.8333, 0.4989], ["Ga", 0.0, 0.0, 0.4989], ["Ga", 0.1667, 0.3333, 0.4989], ["Ga", 0.3333, 0.6667, 0.4989], ["Ga", 0.3333, 0.1667, 0.4989], ["Ga", 0.5, 0.5, 0.4989], ["Ga", 0.6667, 0.8333, 0.4989], ["Ga", 0.5, 0.0, 0.4989], ["Ga", 0.6667, 0.3333, 0.4989], ["Ga", 0.8333, 0.6667, 0.4989], ["Ga", 0.8333, 0.1667, 0.4989], ["N", 0.1667, 0.6667, 0.4849], ["N", 0.3333, 1.0, 0.4849], ["N", 0.1667, 0.1667, 0.4849], ["N", 0.3333, 0.5, 0.4849], ["N", 0.5, 0.8333, 0.4849], ["N", 0.5, 0.3333, 0.4849], ["N", 0.6667, 0.6667, 0.4849], ["N", 0.8333, 1.0, 0.4849], ["N", 0.6667, 0.1667, 0.4849], ["N", 0.8333, 0.5, 0.4849], ["N", 0.0, 0.8333, 0.4849], ["N", 1.0, 0.3333, 0.4849], ["Ga", 0.1667, 0.6667, 0.4422], ["Ga", 0.3333, 1.0, 0.4422], ["Ga", 0.1667, 0.1667, 0.4422], ["Ga", 0.3333, 0.5, 0.4422], ["Ga", 0.5, 0.8333, 0.4422], ["Ga", 0.5, 0.3333, 0.4422], ["Ga", 0.6667, 0.6667, 0.4422], ["Ga", 0.8333, 1.0, 0.4422], ["Ga", 0.6667, 0.1667, 0.4422], ["Ga", 0.8333, 0.5, 0.4422], ["Ga", 0.0, 0.8333, 0.4422], ["Ga", 1.0, 0.3333, 0.4422], ["N", 0.0, 0.5, 0.4282], ["N", 0.1667, 0.8333, 0.4282], ["N", 0.0, 0.0, 0.4282], ["N", 0.1667, 0.3333, 0.4282], ["N", 0.3333, 0.6667, 0.4282], ["N", 0.3333, 0.1667, 0.4282], ["N", 0.5, 0.5, 0.4282], ["N", 0.6667, 0.8333, 0.4282], ["N", 0.5, 0.0, 0.4282], ["N", 0.6667, 0.3333, 0.4282], ["N", 0.8333, 0.6667, 0.4282], ["N", 0.8333, 0.1667, 0.4282], ["Ga", 0.0, 0.5, 0.3855], ["Ga", 0.1667, 0.8333, 0.3855], ["Ga", 0.0, 0.0, 0.3855], ["Ga", 0.1667, 0.3333, 0.3855], ["Ga", 0.3333, 0.6667, 0.3855], ["Ga", 0.3333, 0.1667, 0.3855], ["Ga", 0.5, 0.5, 0.3855], ["Ga", 0.6667, 0.8333, 0.3855], ["Ga", 0.5, 0.0, 0.3855], ["Ga", 0.6667, 0.3333, 0.3855], ["Ga", 0.8333, 0.6667, 0.3855], ["Ga", 0.8333, 0.1667, 0.3855], ["N", 0.1667, 0.6667, 0.3716], ["N", 0.3333, 1.0, 0.3716], ["N", 0.1667, 0.1667, 0.3716], ["N", 0.3333, 0.5, 0.3716], ["N", 0.5, 0.8333, 0.3716], ["N", 0.5, 0.3333, 0.3716], ["N", 0.6667, 0.6667, 0.3716], ["N", 0.8333, 1.0, 0.3716], ["N", 0.6667, 0.1667, 0.3716], ["N", 0.8333, 0.5, 0.3716], ["N", 0.0, 0.8333, 0.3716], ["N", 1.0, 0.3333, 0.3716], ["H", 0.3333, 1.0, 0.3493], ["H", 0.1667, 0.1667, 0.3493], ["H", 0.3333, 0.5, 0.3493], ["H", 0.5, 0.8333, 0.3493], ["H", 0.6667, 0.6667, 0.3493], ["H", 0.6667, 0.1667, 0.3493], ["H", 0.8333, 0.5, 0.3493], ["H", 0.0, 0.8333, 0.3493], ["H", 1.0, 0.3333, 0.3493], ["Ga", 0.0009, 0.5027, 0.9999], ["Ga", 0.1683, 0.8379, 0.0018], ["Ga", 0.0048, 0.999, 0.9961], ["Ga", 0.1649, 0.3341, 0.9977], ["Ga", 0.3338, 0.6653, 0.0028], ["Ga", 0.3327, 0.1677, 0.0003], ["Ga", 0.4988, 0.5001, 0.0001], ["Ga", 0.6659, 0.8299, 0.9987], ["Ga", 0.4989, 0.999, 0.0015], ["Ga", 0.6649, 0.3336, 0.0017], ["Ga", 0.8326, 0.6677, 0.0026], ["Ga", 0.8351, 0.1723, 0.997], ["N", 0.1672, 0.6675, 0.0148], ["N", 0.3362, 0.0048, 0.0151], ["N", 0.1649, 0.1674, 0.0126], ["N", 0.332, 0.4972, 0.0139], ["N", 0.5034, 0.8345, 0.0147], ["N", 0.4971, 0.3347, 0.0144], ["N", 0.6639, 0.6645, 0.0147], ["N", 0.8358, 0.0021, 0.01], ["N", 0.6677, 0.1659, 0.0136], ["N", 0.8331, 0.4988, 0.0145], ["N", 0.0007, 0.8368, 0.0152], ["N", 0.9989, 0.335, 0.0133], ["Ga", 0.1662, 0.6665, 0.057], ["Ga", 0.3338, 0.001, 0.0572], ["Ga", 0.1657, 0.1665, 0.0556], ["Ga", 0.3327, 0.4985, 0.0566], ["Ga", 0.5013, 0.8339, 0.057], ["Ga", 0.4991, 0.3336, 0.0569], ["Ga", 0.6659, 0.6663, 0.0569], ["Ga", 0.8344, 0.0006, 0.0548], ["Ga", 0.6675, 0.1663, 0.0564], ["Ga", 0.8338, 0.4998, 0.0569], ["Ga", 0.0004, 0.8349, 0.0569], ["Ga", 0.9998, 0.3334, 0.0559], ["N", 0.0, 0.5, 0.0706], ["N", 0.1667, 0.8333, 0.0706], ["N", 0.0, 0.0, 0.0706], ["N", 0.1667, 0.3333, 0.0706], ["N", 0.3333, 0.6667, 0.0706], ["N", 0.3333, 0.1667, 0.0706], ["N", 0.5, 0.5, 0.0706], ["N", 0.6667, 0.8333, 0.0706], ["N", 0.5, 0.0, 0.0706], ["N", 0.6667, 0.3333, 0.0706], ["N", 0.8333, 0.6667, 0.0706], ["N", 0.8333, 0.1667, 0.0706], ["Ga", 0.0, 0.5, 0.1133], ["Ga", 0.1667, 0.8333, 0.1133], ["Ga", 0.0, 0.0, 0.1133], ["Ga", 0.1667, 0.3333, 0.1133], ["Ga", 0.3333, 0.6667, 0.1133], ["Ga", 0.3333, 0.1667, 0.1133], ["Ga", 0.5, 0.5, 0.1133], ["Ga", 0.6667, 0.8333, 0.1133], ["Ga", 0.5, 0.0, 0.1133], ["Ga", 0.6667, 0.3333, 0.1133], ["Ga", 0.8333, 0.6667, 0.1133], ["Ga", 0.8333, 0.1667, 0.1133], ["N", 0.1667, 0.6667, 0.1273], ["N", 0.3333, 1.0, 0.1273], ["N", 0.1667, 0.1667, 0.1273], ["N", 0.3333, 0.5, 0.1273], ["N", 0.5, 0.8333, 0.1273], ["N", 0.5, 0.3333, 0.1273], ["N", 0.6667, 0.6667, 0.1273], ["N", 0.8333, 1.0, 0.1273], ["N", 0.6667, 0.1667, 0.1273], ["N", 0.8333, 0.5, 0.1273], ["N", 0.0, 0.8333, 0.1273], ["N", 1.0, 0.3333, 0.1273], ["Ga", 0.1667, 0.6667, 0.17], ["Ga", 0.3333, 1.0, 0.17], ["Ga", 0.1667, 0.1667, 0.17], ["Ga", 0.3333, 0.5, 0.17], ["Ga", 0.5, 0.8333, 0.17], ["Ga", 0.5, 0.3333, 0.17], ["Ga", 0.6667, 0.6667, 0.17], ["Ga", 0.8333, 1.0, 0.17], ["Ga", 0.6667, 0.1667, 0.17], ["Ga", 0.8333, 0.5, 0.17], ["Ga", 0.0, 0.8333, 0.17], ["Ga", 1.0, 0.3333, 0.17], ["N", 0.0, 0.5, 0.184], ["N", 0.1667, 0.8333, 0.184], ["N", 0.0, 0.0, 0.184], ["N", 0.1667, 0.3333, 0.184], ["N", 0.3333, 0.6667, 0.184], ["N", 0.3333, 0.1667, 0.184], ["N", 0.5, 0.5, 0.184], ["N", 0.6667, 0.8333, 0.184], ["N", 0.5, 0.0, 0.184], ["N", 0.6667, 0.3333, 0.184], ["N", 0.8333, 0.6667, 0.184], ["N", 0.8333, 0.1667, 0.184], ["Ga", 0.0, 0.5, 0.2267], ["Ga", 0.1667, 0.8333, 0.2267], ["Ga", 0.0, 0.0, 0.2267], ["Ga", 0.1667, 0.3333, 0.2267], ["Ga", 0.3333, 0.6667, 0.2267], ["Ga", 0.3333, 0.1667, 0.2267], ["Ga", 0.5, 0.5, 0.2267], ["Ga", 0.6667, 0.8333, 0.2267], ["Ga", 0.5, 0.0, 0.2267], ["Ga", 0.6667, 0.3333, 0.2267], ["Ga", 0.8333, 0.6667, 0.2267], ["Ga", 0.8333, 0.1667, 0.2267], ["N", 0.1667, 0.6667, 0.2406], ["N", 0.3333, 1.0, 0.2406], ["N", 0.1667, 0.1667, 0.2406], ["N", 0.3333, 0.5, 0.2406], ["N", 0.5, 0.8333, 0.2406], ["N", 0.5, 0.3333, 0.2406], ["N", 0.6667, 0.6667, 0.2406], ["N", 0.8333, 1.0, 0.2406], ["N", 0.6667, 0.1667, 0.2406], ["N", 0.8333, 0.5, 0.2406], ["N", 0.0, 0.8333, 0.2406], ["N", 1.0, 0.3333, 0.2406], ["H", 0.3333, 1.0, 0.2629], ["H", 0.1667, 0.1667, 0.2629], ["H", 0.3333, 0.5, 0.2629], ["H", 0.5, 0.8333, 0.2629], ["H", 0.6667, 0.6667, 0.2629], ["H", 0.6667, 0.1667, 0.2629], ["H", 0.8333, 0.5, 0.2629], ["H", 0.0, 0.8333, 0.2629], ["H", 1.0, 0.3333, 0.2629], ["Sc", 0.4355, 0.0212, 0.8801], ["Sc", 0.8559, 0.0239, 0.6751], ["O", 0.053, 0.0705, 0.8626], ["O", 0.7717, 0.296, 0.6984], ["O", 0.0409, 0.7946, 0.7993], ["O", 0.643, 0.5938, 0.7364], ["Al", 0.6567, 0.1468, 0.6742], ["O", 0.8652, 0.8491, 0.6934], ["O", 0.3058, 0.5713, 0.8634], ["O", 0.6056, 0.4879, 0.853], ["Al", 0.7011, 0.6673, 0.8654], ["N", 0.2315, 0.9944, 0.902], ["O", 0.1659, 0.7543, 0.7435], ["O", 0.8312, 0.6455, 0.6513], ["O", 0.4437, 0.8516, 0.8639], ["O", 0.0074, 0.5283, 0.9586], ["O", 0.4066, 0.6738, 0.6518], ["Sc", 0.8304, 0.8097, 0.9328], ["O", 0.8286, 0.2118, 0.9566], ["Al", 0.8549, 0.9781, 0.7709], ["O", 0.2626, 0.7681, 0.9138], ["O", 0.8164, 0.9708, 0.9149], ["O", 0.1707, 0.3923, 0.652], ["Sc", 0.3431, 0.9527, 0.7139], ["Al", 0.3325, 0.8208, 0.9489], ["O", 0.851, 0.2729, 0.8212], ["N", 0.871, 0.7661, 0.848], ["Al", 0.1331, 0.801, 0.8954], ["O", 0.3418, 0.6421, 0.7535], ["Al", 0.0054, 0.6841, 0.9492], ["O", 0.7912, 0.0084, 0.8579], ["Al", 0.51, 0.332, 0.8753], ["O", 0.3557, 0.5174, 0.7031], ["O", 0.1493, 0.7055, 0.8657], ["Al", 0.469, 0.2909, 0.6714], ["Sc", 0.1478, 0.166, 0.7239], ["O", 0.5872, 0.7675, 0.7077], ["O", 0.7171, 0.5654, 0.7982], ["O", 0.0288, 0.4078, 0.7659], ["O", 0.6534, 0.7809, 0.9595], ["Al", 0.3118, 0.7744, 0.7659], ["O", 0.6049, 0.7439, 0.8511], ["Sc", 0.1927, 0.8095, 0.8279], ["O", 0.605, 0.4, 0.6983], ["O", 0.4856, 0.9822, 0.9604], ["O", 0.6955, 0.9802, 0.7772], ["Al", 0.0118, 0.3549, 0.6732], ["O", 0.2138, 0.0653, 0.7616], ["Al", 0.7361, 0.7667, 0.7207], ["Al", 0.4621, 0.1429, 0.8249], ["Al", 0.3568, 0.2278, 0.7712], ["O", 0.4963, 0.2842, 0.7474], ["O", 0.0316, 0.0379, 0.6515], ["Al", 0.2229, 0.0907, 0.8685], ["O", 0.8545, 0.6784, 0.9634], ["O", 0.4515, 0.2815, 0.8054], ["Sc", 0.4301, 0.6869, 0.8308], ["N", 0.8542, 0.8217, 0.7553], ["Al", 0.4916, 0.6534, 0.944], ["O", 0.6216, 0.3102, 0.9629], ["Al", 0.8865, 0.6668, 0.8191], ["Al", 0.0205, 0.5906, 0.7278], ["Al", 0.4095, 0.6816, 0.7178], ["Al", 0.599, 0.0652, 0.7692], ["Sc", 0.747, 0.0723, 0.8196], ["O", 0.1441, 0.3439, 0.9586], ["O", 0.01, 0.2146, 0.6965], ["Al", 0.4884, 0.3307, 0.9453], ["O", 0.6002, 0.0451, 0.9039], ["Sc", 0.6382, 0.1565, 0.9392], ["O", 0.3325, 0.1714, 0.9585], ["Al", 0.5507, 0.8608, 0.6748], ["Sc", 0.4597, 0.4243, 0.7238], ["Sc", 0.9978, 0.4265, 0.8457], ["Sc", 0.2137, 0.3651, 0.8619], ["Al", 0.954, 0.7712, 0.6758], ["O", 0.4588, 0.7078, 0.9106], ["N", 0.1807, 0.8404, 0.9608], ["O", 0.4302, 0.948, 0.7541], ["O", 0.1638, 0.9893, 0.7047], ["Sc", 0.8612, 0.3955, 0.7851], ["O", 0.6927, 0.7005, 0.9023], ["O", 0.6301, 0.2944, 0.6512], ["O", 0.3865, 0.8103, 0.699], ["N", 0.2954, 0.0105, 0.8415], ["Sc", 0.9101, 0.2626, 0.7315], ["O", 0.4565, 0.4379, 0.6515], ["Al", 0.3454, 0.5007, 0.6654], ["O", 0.3601, 0.6835, 0.9626], ["O", 0.1395, 0.4005, 0.8224], ["Sc", 0.6325, 0.8688, 0.8895], ["O", 0.9001, 0.0113, 0.8079], ["O", 0.4828, 0.4876, 0.9573], ["O", 0.3035, 0.7439, 0.8036], ["O", 0.9371, 0.5397, 0.8219], ["O", 0.0296, 0.983, 0.9559], ["O", 0.9773, 0.7276, 0.9144], ["O", 0.9668, 0.1192, 0.7482], ["O", 0.1205, 0.8551, 0.6547], ["Sc", 0.0649, 0.8667, 0.7592], ["Sc", 0.9335, 0.1201, 0.8885], ["Al", 0.9084, 0.9425, 0.8413], ["O", 0.6901, 0.8695, 0.6513], ["Al", 0.6244, 0.272, 0.7242], ["N", 0.7232, 0.2393, 0.7546], ["O", 0.5603, 0.0794, 0.8068], ["O", 0.9465, 0.6469, 0.7006], ["O", 0.6909, 0.0245, 0.6942], ["O", 0.3237, 0.2636, 0.6975], ["Al", 0.3258, 0.7048, 0.8862], ["Al", 0.7716, 0.6273, 0.7619], ["Al", 0.5441, 0.4676, 0.8155], ["O", 0.4286, 0.5292, 0.8073], ["O", 0.5048, 0.129, 0.6996], ["O", 0.0355, 0.4575, 0.7088], ["O", 0.2852, 0.3322, 0.757], ["O", 0.3366, 0.1453, 0.6501], ["N", 0.0271, 0.3357, 0.8887], ["N", 0.329, 0.2803, 0.8702], ["Al", 0.1942, 0.0067, 0.9421], ["O", 0.8472, 0.1915, 0.6522], ["O", 0.8892, 0.5628, 0.7556], ["Sc", 0.0143, 0.3663, 0.9362], ["O", 0.5508, 0.2103, 0.8583], ["Al", 0.1768, 0.0322, 0.667], ["Sc", 0.2218, 0.4511, 0.7814], ["Sc", 0.8025, 0.4709, 0.6753], ["O", 0.5305, 0.9948, 0.6522], ["O", 0.5427, 0.308, 0.9115], ["O", 0.9623, 0.4661, 0.6527]]}, "definitions": "The barrier for holes is the channel's valence edge less the insulator's, and that for electrons is the insulator's conduction edge less the channel's. By our own rule, the glass's valence edge passes over one filled level for every 20 anions, which in oxides usually puts it 0.2 to 0.7 eV under the highest, and with nitrogen can put it further. Its conduction edge passes over up to as many empty levels that are spread over fewer than ten atoms.", "run_times": ["r²SCAN and HSE06 on the channel's crystal (4 atoms): 11 s on 16 vCPUs (Intel Xeon).", "melt, quench and vibrations of the glass with PET-MAD, 6 runs (119 atoms): 2,508 to 2,598 s each on 4 vCPUs (AMD EPYC).", "r²SCAN relaxation of the glass in the DFT code, 6 runs (119 atoms): 114 to 399 s each on 16 vCPUs (AMD EPYC).", "levels of the glass in the DFT code, once with HSE06 and twice with dielectric-dependent PBE0, 6 runs (119 atoms): 229 to 362 s each on 16 vCPUs (AMD EPYC).", "melt and quench of the insulator on the channel with PET-MAD, 10 runs (298 atoms): 1,165 to 2,798 s each on 16 vCPUs (AMD EPYC).", "r²SCAN relaxation of the stack in the DFT code, 10 runs (388 atoms): 379 to 977 s each on 16 vCPUs (AMD EPYC, Intel Xeon)."]}